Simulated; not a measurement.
{"formula": "LaCuGa", "space_group": "P-6m2", "property": "plasma frequency and Fermi velocity", "method": {"name": "r²SCAN", "program": "The DFT code and BoltzTraP2 26.3.1", "known_error": "In our tests on 28 metals, its plasma frequencies missed the measured ones by 13% in the median and were mostly too high, most of all in the magnets Fe and FeSn, at 1.7 and 2.6 times the measured."}, "notes": ["BoltzTraP2 interpolated the bands from 765 irreducible k-points. The sums over the Fermi surface are at 300 K, without spin–orbit coupling. The plasma frequency is Drude's, unscreened. All electrons are taken to have one mean free path λ, which isn't calculated. Correlations that make electrons heavier are left out."], "structure": {"cell": {"a": 4.464, "c": 7.682}, "sites": [["La", "1a", 0, 0, 0], ["La", "1b", 0, 0, 0.5], ["Cu", "2h", "1/3", "2/3", 0.247], ["Ga", "2i", "2/3", "1/3", 0.259]], "relaxed_in": "r²SCAN", "starting_structure": "a calculated one from the Alexandria database"}, "values": {"plasma_frequency_eV": 2.98, "rms_fermi_velocity_1e5_m_per_s": 4.0, "resistivity_times_mean_free_path_1e-16_ohm_m2": 26.2, "lowest_plasma_frequency_eV": 2.97, "highest_plasma_frequency_eV": 3.0, "resistivity_times_mean_free_path_along_best_axis_1e-16_ohm_m2": 21.8, "resistivity_times_mean_free_path_along_worst_axis_1e-16_ohm_m2": 29.0}, "ground_state": {"method": "r²SCAN", "program": "dft", "energy_above_hull_meV_per_atom": 20, "magnetic_order": "none"}, "notes_on_the_results": {"notes": ["The plasma frequency is 2.97 eV in the ab plane and 3.00 along c, with a root mean square of 2.98. On their own k-mesh, these sums have 0.47 states per eV and atom at the Fermi level.", "The resistivity times λ is 29.0 × 10⁻¹⁶ Ω m² in the ab plane and 21.8 along c, with a harmonic mean of 26.2."]}, "run_times": {"this_property": ["r²SCAN single point with band energies, 2 runs (6 atoms, 405 k-points): 20 s (bands at 64 k-points) and 28 s (bands at 135 k-points) on 4 vCPUs (Intel Xeon).", "r²SCAN single point with band energies, 5 runs (6 atoms, 405 k-points): from 7 s (bands at 336 k-points) to 27 s (bands at 320 k-points) on 16 vCPUs, summing to 94 s.", "BoltzTraP2, band interpolation and Boltzmann transport, 4 runs (6 atoms, 6 bands): from 4 s (135 irreducible k-points) to 11 s (765 irreducible k-points) on 4 vCPUs (AMD EPYC), summing to 26 s.", "Together these used 30 vCPU-minutes."]}}